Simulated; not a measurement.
{"formula": "SrAgP", "space_group": "P6_3/mmc", "property": "point defect", "of": {"defect": "Ag vacancy"}, "method": {"name": "HSE06 supercell at one k-point, with the atoms held where r²SCAN left them after a search in PBEsol, and corrected for its size", "program": "VASP 6.6.1, with our DFT code for the band gap and the permittivities, and pydefect 0.10.1 for the correction", "known_error": "This sort of defect wasn't checked systematically, but donors' levels deeper than 0.1 eV were 0.3 eV from measured ones on average, and anion vacancies' 0.5 eV."}, "notes": ["Charges from +1 to −1 were calculated, in a supercell of 48 atoms whose images lie 11.3 Å apart. There, at one mean-value k-point, away from Γ, VASP relaxed six defect structures with PBEsol, and then, with r²SCAN, the best at each charge that the defect held. A relaxation stops, often at its first step in the second functional, once it is predicted to gain under 4 meV more in the first or 8 meV in the second, and that gain is counted. One that runs out of steps may have up to 50 meV left. The size correction (after Kumagai and Oba) uses a static permittivity of 20 to 24 by axis.", "A shallow level's depth isn't the hybrid's own, since the model takes its mass and permittivity from the study in r²SCAN."], "caution": "Some of these results are doubtful; see the notes after them.", "structure": {"cell": {"a": 4.407, "c": 8.321}, "sites": [["Sr", "2a", 0, 0, 0], ["Ag", "2c", "1/3", "2/3", 0.25], ["P", "2d", "1/3", "2/3", 0.75]], "relaxed_in": "r²SCAN", "starting_structure": "a measured one from the Crystallography Open Database"}, "values": {"host_band_gap_eV": 0.89, "stable_charges": [0, -1], "transition_levels": [{"charges": "0/-1", "above_valence_band_eV": 0.0, "below_conduction_band_eV": 0.89, "kind": "shallow acceptor"}]}, "ground_state": {"method": "r²SCAN", "program": "our DFT code", "energy_above_hull_meV_per_atom": 0, "magnetic_order": "none"}, "notes_on_the_results": {"notes": ["VASP then ran HSE06 on two of the defect's structures and on the perfect cell, with the atoms held. Those are the states that were stable in r²SCAN or might become so, and the hybrid hasn't tested any other charge. The valence-band top is the perfect cell's highest level, moved by r²SCAN's step from its k-point to the true top, and the gap of 0.9 eV is HSE06's by our DFT code.", "As the Fermi level rises through the gap, the defect's charge goes from 0 to −1. (0/−1) is shallow: no deeper state of its hole was found, and a hydrogen-like model with a calculated band mass of 0.2 free-electron masses binds it by under 0.01 eV. No positive state was found to be stable in the gap.", "Counting from the valence-band top, the study from r²SCAN's energies, in the same gap, has (0/−1) shallow, under 0.01 eV from the valence-band top by a hydrogen-like model.", "At a charge of −1, its 3 nearest P (at first 2.54 Å away) move about 0.05 Å outwards.", "In HSE06 some of the charge is in a band at a charge of 0, so that state is left out.", "These further numbers aren't settled. A state at a charge of 0 isn't counted, since some of the charge is in a band. If it is counted, then by HSE06's own states, at 0 and −1, (0/−1) lies 0.29 eV inside the valence band. The energy of so spread a hole depends on the cell. At its one k-point, the perfect crystal's highest filled level lies 0.54 eV below the valence-band top, and the hole gains up to 0.12 eV by exchange with itself.", "The remaining notes are on the crystal's structure and ground state.", "At its size, the gap in r²SCAN is typically 20 to 40% too narrow, by our tests, and can be under half the real one."]}, "run_times": {"this_property": ["Our DFT code, r²SCAN single point (6 atoms, 75 k-points): 5 s on 4 vCPUs (AMD EPYC).", "Our DFT code, HSE06 single point with band energies (6 atoms, 144 k-points, bands at 1 k-point): 20 s on 16 vCPUs (AMD EPYC).", "Our DFT code, r²SCAN single point with band energies (6 atoms, 196 k-points, bands at 4 k-points): 8 s on 4 vCPUs (AMD EPYC).", "Our DFT code, r²SCAN DFPT Γ-point phonons, permittivity and Born charges with their ground state (6 atoms, 405 k-points, further k-points of its own for the field's response): 49 s on 16 vCPUs (AMD EPYC).", "pydefect, finite-size charge corrections, 6 runs: 2 to 3 s each on 4 vCPUs (AMD EPYC), summing to 16 s.", "Its runs, timed or not, include those on the perfect crystal, and the semilocal search for the defect's structures."]}}